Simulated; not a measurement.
{"formula": "C10H16Br4Se", "space_group": "C2/c", "property": "relaxed structure and formation energy", "method": {"name": "r²SCAN+rVV10", "program": "dft", "known_error": "On molecular and organic crystals with hydrogen in our tests, none with a Hubbard U, it put 14 formation energies 0.1 eV per atom below their measured enthalpies, and made volumes 5% too small, on average. Its competing phases and elements may have used any of our builds. Put on one zero, their energies agreed within 0.13 meV per atom in nine of ten, but about one magnetic run in fifty ended in another state."}, "notes": ["The hull is built from a list of measured and predicted phases of these elements, in the same method. Most of those were relaxed by a learned potential and then loosely by DFT, which in a few left the potential's cell as it was.", "The formation energy leaves out zero-point energy, which matters with so much hydrogen.", "The cohesive energy is relative to free atoms, and not to free molecules.", "An organic compound can lie far above the hull and still keep, since its bonds change only over high barriers.", "The groups are judged by their atoms' distances, and leave out bonds to metals.", "A label such as C1 counts that element's sites, in the structure's order.", "Our list of phases has no other structure of this formula, so none was compared.", "In a crystal of molecules, the gap in r²SCAN+rVV10 was typically 35 to 45% narrower than by G₀W₀ in our tests."], "structure": {"cell": {"a": 20.796, "b": 6.012, "c": 15.152, "beta": 132.64}, "sites": [["C", "8f", 0.0546, 0.0056, 0.2159], ["C", "8f", 0.0979, 0.215, 0.2957], ["C", "8f", 0.1263, 0.1098, 0.7303], ["C", "8f", 0.1806, 0.0823, 0.246], ["C", "8f", 0.1892, 0.2243, 0.3374], ["H", "8f", -0.0006, 0.0465, 0.1221], ["H", "8f", 0.0585, 0.3586, 0.2401], ["H", "8f", 0.1024, 0.2123, 0.3717], ["H", "8f", 0.1445, 0.1708, 0.161], ["H", "8f", 0.1661, 0.2175, 0.8091], ["H", "8f", 0.2101, 0.3942, 0.3428], ["H", "8f", 0.2377, 0.1493, 0.4262], ["H", "8f", 0.2431, 0.027, 0.2773], ["Se", "4e", 0, 0.7926, 0.25], ["Br", "8f", 0.0801, 0.3087, 0.5958], ["Br", "8f", 0.1419, 0.236, 0.9708]], "relaxed_in": "r²SCAN+rVV10", "before_relaxation": {"source": "a measured one from the Crystallography Open Database", "space_group": "C2/c", "cell": {"a": 20.933, "b": 6.083, "c": 15.253, "beta": 132.9}, "sites": [["C", "8f", 0.0542, 0.0008, 0.2156], ["C", "8f", 0.098, 0.2086, 0.2958], ["C", "8f", 0.1262, 0.1148, 0.7312], ["C", "8f", 0.1802, 0.0755, 0.2466], ["C", "8f", 0.1889, 0.2176, 0.3367], ["H", "8f", 0.0082, 0.0494, 0.1304], ["H", "8f", 0.0638, 0.3421, 0.2498], ["H", "8f", 0.1036, 0.1959, 0.3654], ["H", "8f", 0.1495, 0.1544, 0.1702], ["H", "8f", 0.1627, 0.203, 0.8068], ["H", "8f", 0.2044, 0.3706, 0.3354], ["H", "8f", 0.2342, 0.1581, 0.4187], ["H", "8f", 0.2378, 0.0253, 0.2789], ["Se", "4e", 0, 0.7923, 0.25], ["Br", "8f", 0.08, 0.3092, 0.5975], ["Br", "8f", 0.1403, 0.2332, 0.969]]}}, "values": {"formation_energy_eV_per_atom": -0.128, "energy_above_hull_meV_per_atom": 65, "cohesive_energy_eV_per_atom": 4.1, "band_gap_eV": 3.11, "gap_is_direct": false, "least_direct_gap_eV": 3.14, "density_g_per_cm3": 2.55, "volume_Å3_per_atom": 11.24, "magnetic_order": "none", "covalent_groups_of_non_metals_per_formula_unit": {"C10H16Br4Se": 1}, "dimensions_of_bonding": 0, "is_polar": false, "nearest_neighbours_Å": {"C–H": 1.09, "C–Br": 1.96, "C–Se": 2.0, "Se–Br": 2.56}, "neighbours": {"C1": "1 H at 1.09 Å, 2 C at 1.52 and 1.54 Å (C–C–C 105°) and 1 Se at 2.00 Å", "C2, C4 and C5": "2 H at 1.09 Å (108 to 109° apart) and 2 C at 1.52 to 1.54 Å (C–C–C 101 to 105°)", "C3": "1 H at 1.09 Å, 2 C at 1.52 Å (C–C–C 103°) and 1 Br at 1.96 Å", "H1, H2, H3, H4, H5, H6, H7 and H8": "1 C at 1.09 Å", "Se": "2 C at 2.00 Å (100° apart) and 2 Br at 2.56 Å", "Br1": "1 C at 1.96 Å", "Br2": "1 Se at 2.56 Å"}, "lowest_mixture_of_other_formulas": [{"formula": "CH4", "space_group": "I-43m", "share_of_atoms": 0.484, "formation_energy_eV_per_atom": -0.258, "structure_is_from": "the Materials Project"}, {"formula": "HBr", "space_group": "Cmc2_1", "share_of_atoms": 0.258, "formation_energy_eV_per_atom": -0.264, "structure_is_from": "the Materials Project"}, {"formula": "C", "share_of_atoms": 0.226}, {"formula": "Se", "share_of_atoms": 0.032}], "energy_above_that_mixture_meV_per_atom": 65}, "measured": ["Measured at 100 K: a = 20.933 Å, b = 6.083 Å, c = 15.253 Å and β = 132.90° (Potapov et al., Molecules (Basel, Switzerland), 2020; COD 1557240). The relaxed volume is 2.0% smaller. In the measured cell, the relaxed fractional coordinates put every atom but H within 0.05 Å of its measured place, and every H within 0.18 Å. A measured place of H is often rough, above all where it was found with X-rays, which hardly see H and put it too near the atom that it is bonded to."], "notes_on_the_results": {"notes": ["DFT reaches this structure both by itself and after a learned potential has taken the relaxation's first steps. No distortion of lower symmetry was looked for, except any that an order of spins or orbitals brings, so the crystal may be unstable against one.", "The strongest bonds, judged by their lengths, form separate C₁₀H₁₆SeBr₄ groups, and the shortest contact between those is H–H at 2.28 Å. Between atoms other than H it is Br–Br at 3.42 Å.", "The formation energy is relative to graphite, H₂ molecules, trigonal Se and solid Br₂.", "No moments survive from a start with parallel spins.", "The band gap is indirect, from Γ to the zone-boundary point k = (1, 0, 0). The least direct gap lies at Γ. Here k is in the reciprocal axes of the conventional cell."]}, "run_times": {"relaxation_and_ground_state": ["The learned potential PET-MAD, first guess at the structure, which DFT may not use (62 atoms): 31 s on 4 vCPUs (Intel Xeon).", "r²SCAN+rVV10 single point, 2 runs (62 atoms, 24 k-points, spin-polarised): 11 to 12 s each on 16 vCPUs (AMD EPYC).", "r²SCAN+rVV10 relaxation, 4 runs (62 atoms): from 12 s (16 k-points, 5 steps) to 19 s (24 k-points, 11 steps) on 16 vCPUs (AMD EPYC), summing to 64 s.", "r²SCAN+rVV10 single point with band energies, 2 runs (62 atoms, 24 k-points): 14 s (bands at 30 k-points) and 21 s (bands at 59 k-points) on 16 vCPUs (AMD EPYC).", "Together these used 35 vCPU-minutes."]}}